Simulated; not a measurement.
{"formula": "SnNbF7", "space_group": "P2_1/m", "property": "point defect", "of": {"defect": "F vacancy", "site": ["F", "2e", 0.3773, 0.25, 0.4175]}, "method": {"name": "DD-RSH-CAM supercell at one k-point, with the atoms held where r²SCAN+rVV10 left them after a search in PBEsol, and corrected for its size", "program": "VASP 6.6.1, with our DFT code for the band gap and the permittivities, and pydefect 0.10.1 for the correction", "known_error": "Seven anion vacancies' levels were 0.2 eV from measured ones on average."}, "notes": ["VASP then ran DD-RSH-CAM on three of the defect's structures and on the perfect cell, with the atoms held. Those are the states that were stable in r²SCAN or might become so, and the hybrid hasn't tested any other charge. The valence-band top is the perfect cell's highest level, moved by r²SCAN's step from its k-point to the true top, and the gap of 6.0 eV is DD-RSH-CAM's by our DFT code. These values leave out spin–orbit coupling, which hardly changes the ground state's gap. DD-RSH-CAM's share of exact exchange falls from 100% at short range to 32% at long range, which is the inverse of the crystal's electronic permittivity, and is half way between at 0.4 Å. Where a band edge is made of d levels whose shell isn't full, DD-RSH-CAM's gap can be far too wide: by 1 to 3 eV in the monoxides from MnO to NiO (Liu et al., 2020, J. Phys.: Condens. Matter 32, 015502). In our tests it is 0.7 eV too wide in TiO₂, whose shell is empty, and in LiCoO₂, whose cobalt has no moment, it is 6.5 eV where HSE06 gives 4.2.", "The remaining notes are on the crystal's structure and ground state.", "The gap of a halide in r²SCAN+rVV10 is typically 25 to 35% too narrow, by our tests."], "caution": "Some of these results are doubtful; see the notes after them.", "values": {"host_band_gap_eV": 5.97, "stable_charges": [1, 0, -1], "transition_levels": [{"charges": "+1/0", "above_valence_band_eV": 3.59, "below_conduction_band_eV": 2.38}, {"charges": "0/-1", "above_valence_band_eV": 5.66, "below_conduction_band_eV": 0.3}]}, "structure": {"cell": {"a": 4.877, "b": 7.264, "c": 6.731, "beta": 93.69}, "sites": [["Sn", "2e", 0.0503, 0.25, 0.1698], ["Nb", "2e", 0.5428, 0.25, 0.7015], ["F", "2e", 0.3773, 0.25, 0.4175], ["F", "2e", 0.404, 0.25, 0.9849], ["F", "2e", 0.8494, 0.25, 0.5447], ["F", "4f", 0.2014, 0.571, 0.1486], ["F", "4f", 0.3193, 0.0399, 0.6942]], "relaxed_in": "r²SCAN+rVV10", "starting_structure": "a guess, made by putting other elements into another crystal's structure, and relaxing or resizing it with learned potentials"}, "ground_state": {"method": "r²SCAN+rVV10", "program": "our DFT code", "energy_above_hull_meV_per_atom": 0, "magnetic_order": "none"}, "notes_on_the_results": {"notes": ["By its imaginary polar vibration the perfect crystal would distort at 0 K, and these numbers are for the undistorted form.", "Charges from +1 to −1 were calculated, in a supercell of 72 atoms whose images lie 9.9 Å apart. There, at one mean-value k-point, away from Γ, VASP relaxed nine defect structures with PBEsol, and then, with r²SCAN+rVV10, the best at each charge that the defect held. A relaxation stops, often at its first step in the second functional, once it is predicted to gain under 4 meV more in the first or 8 meV in the second, and that gain is counted. One that runs out of steps may have up to 50 meV left. The size correction (after Kumagai and Oba) uses a static permittivity taken as 14 to over 200 by axis. In our DFT code's perturbation theory with r²SCAN a polar vibration is imaginary, at 45i cm⁻¹, so the crystal has no static permittivity of its own, and that vibration is taken as real and very soft. Of three sites it is on the one that is lowest at a charge of +1, by 0.24 and 0.25 eV in PBEsol. Its other charges were started only there, and on another site its levels may differ. Of the five sites that F has, only three were calculated.", "As the Fermi level rises through the gap, the defect's charge goes from +1 to 0, then −1. (+1/0) lies 3.59 eV above the valence-band top and 2.38 eV below the conduction-band bottom. (0/−1) lies 5.66 eV above the valence-band top and 0.30 eV below the conduction-band bottom.", "Counting from the valence-band top, the study from r²SCAN+rVV10's energies, in HSE06's gap of 4.4 eV, has (+1/0) at 3.34 eV; (0/−1) at 4.12 eV. That puts (+1/0) 1.08 eV and (0/−1) 0.31 eV below HSE06's conduction-band bottom.", "At a charge of +1, its nearest Nb (at first 2.03 Å away) moves about 0.15 Å outwards, its nearest Sn (at first 2.23 Å away) moves about 0.2 Å outwards, and its 3 nearest F (at first 2.40 to 2.44 Å away) move by 0.2 to 0.6 Å inwards. At a charge of 0, with one unpaired electron and 93% of the atoms' spin on one Nb, its nearest Nb (at first 2.03 Å away) moves about 0.1 Å outwards, its nearest Sn (at first 2.23 Å away) moves about 0.15 Å outwards, and its 3 nearest F (at first 2.40 to 2.44 Å away) move by 0.1 to 0.4 Å inwards. At a charge of −1, its nearest Nb (at first 2.03 Å away) moves about 0.25 Å inwards, its nearest Sn (at first 2.23 Å away) moves about 0.9 Å inwards, and its 3 nearest F (at first 2.40 to 2.44 Å away) move by 0.1 to 0.3 Å inwards.", "At a charge of −1, DD-RSH-CAM leaves a force of 0.8 eV/Å, net of any in the perfect cell, on an atom, so that state might gain up to some tenths of an eV by relaxing."]}, "run_times": {"this_property": ["Our DFT code, r²SCAN DFPT permittivity and Born charges with their ground state (18 atoms, 40 k-points, further k-points of its own for the field's response): 17 s on 16 vCPUs (AMD EPYC).", "Our DFT code, RPA@r²SCAN dielectric matrix at one q-point with its ground state (18 atoms, 2 k-points, 993 empty bands, 150 eV screening cutoff): 11 s on 16 vCPUs (AMD EPYC).", "Our DFT code, DD-RSH-CAM single point (18 atoms, 24 k-points): 45 s on 16 vCPUs (AMD EPYC).", "Our DFT code, DD-RSH-CAM's screened stand-in single point with band energies (18 atoms, 24 k-points, bands at 3 k-points): 59 s on 16 vCPUs (AMD EPYC).", "Our DFT code, r²SCAN single point (18 atoms, 40 k-points): 11 s on 4 vCPUs (AMD EPYC).", "Our DFT code, r²SCAN single point (18 atoms, 168 k-points): 10 s on 16 vCPUs (AMD EPYC).", "Our DFT code, r²SCAN single point with band energies (18 atoms, 40 k-points, bands at 110 k-points): 13 s on 16 vCPUs (AMD EPYC).", "Our DFT code, r²SCAN single point with band energies (18 atoms, 40 k-points, bands at 39 k-points): 12 s on 4 vCPUs (AMD EPYC).", "Our DFT code, HSE06 single point with band energies (18 atoms, 24 k-points, bands at 2 k-points): 44 s on 16 vCPUs (AMD EPYC).", "Our DFT code, r²SCAN single point with band energies (18 atoms, 72 k-points, bands at 4 k-points): 14 s on 4 vCPUs (AMD EPYC).", "Our DFT code, r²SCAN DFPT Γ-point phonons, permittivity and Born charges with their ground state (18 atoms, 40 k-points, further k-points of its own for the field's response): 45 s on 16 vCPUs (AMD EPYC).", "pydefect, finite-size charge corrections, 10 runs: 3 to 4 s each on 4 vCPUs (AMD EPYC), summing to 34 s.", "Its runs, timed or not, include those on the perfect crystal, and the semilocal search for the defect's structures."]}}